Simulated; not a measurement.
{"formula": "Fr2ICl", "space_group": "R-3m", "property": "refractive index and optical absorption", "method": {"name": "r²SCAN with spin–orbit coupling, by independent particles, with the shift that would give HSE06's gap without the coupling, and without excitons, local fields or phonons", "program": "dft", "known_error": "In our tests it missed 15 measured gaps of compounds of Tl, Pb or Bi by 0.4 eV on average, mostly too low, and eight refractive indices were 4% too high."}, "notes": ["Each transition is smeared by 0.1 eV, which limits how well an onset is placed.", "The onsets rest on HSE06's gap, which is too narrow in such halides, and leave out excitons, which lower a real edge and so take back part of that error. In our tests on five, that gap lay from 1.5 eV under the measured edge of absorption to 0.3 above it.", "The remaining notes are on the crystal's structure and ground state.", "Nearly all the compounds of Fr from which the hull is built are copies of like elements' compounds, so a missing competing phase is likelier than usual.", "The gap of a halide in r²SCAN+rVV10 is typically 25 to 35% too narrow, by our tests.", "With spin–orbit coupling a gap in r²SCAN+rVV10 is usually too narrow, so it needn't be nearer the real one than the gap without."], "values": {"refractive_index_at_long_wavelengths": 1.69, "electronic_permittivity": 2.87, "refractive_index_at_589_nm": 1.73, "refractive_index_at_589_nm_by_polarisation": {"across c": 1.72, "along c": 1.73}, "birefringence_at_long_wavelengths": 0.01, "birefringence_at_589_nm": 0.012, "abbe_number": 30, "onset_of_direct_absorption_at_1_per_μm_eV": 4.42, "onset_above_band_gap_eV": 0.13, "onset_of_direct_absorption_at_10_per_μm_eV": 5.44, "direct_absorption_at_589_nm_per_μm": 0, "efficiency_of_an_ideal_solar_cell_0.5_μm_thick_by_direct_absorption_percent": 0.0}, "structure": {"cell": {"a": 5.25, "c": 25.731}, "sites": [["Fr", "6c", 0, 0, 0.2396], ["I", "3a", 0, 0, 0], ["Cl", "3b", 0, 0, 0.5]], "relaxed_in": "r²SCAN+rVV10", "starting_structure": "a guess, made by putting other elements into another crystal's structure, with its cell estimated from like compounds, by learned potentials and a fit to DFT's volumes"}, "ground_state": {"method": "r²SCAN+rVV10", "program": "dft", "energy_above_hull_meV_per_atom": 60, "magnetic_order": "none"}, "notes_on_the_results": {"notes": ["Every transition is moved up by 0.45 eV, which without the coupling would make the least direct gap 4.61 eV, as in HSE06. The coupling narrows r²SCAN's least direct gap by 0.31 eV, to 3.85 eV, which the shift makes 4.30 eV. It narrows r²SCAN's band gap by 0.31 eV, and the same change turns the 4.61 eV in HSE06 into 4.30 eV.", "Some polarisation reaches 1 per μm at 4.37 eV, and at 4.51 eV all of them do, a spread of 0.13 eV. By axis, it is first reached at 4.37 eV across c and 4.51 eV along c.", "Up to 11 eV, the mean ε₂, smoothed by 0.1 eV, has peaks of 2.7 at 6.8 eV and 3.4 at 8.4 eV.", "Without the coupling, by the same functional and shift, absorption would reach 1 per μm at 4.67 eV, which is 0.06 eV above its band gap of 4.61 eV; the spread between polarisations would be 0.25 eV; the index at 589 nm would be 1.72; the Abbe number would be 31.5; a film's efficiency would be 0.0%."]}, "run_times": {"this_property": ["r²SCAN single point, 2 runs (4 atoms): 8 s (49 k-points) and 16 s (196 k-points) on 4 vCPUs (Intel Xeon).", "r²SCAN single point with band energies, 2 runs (4 atoms, 49 k-points): 7 s (bands at 3 k-points) and 10 s (bands at 35 k-points) on 4 vCPUs (Intel Xeon).", "HSE06 single point with band energies (4 atoms, 36 k-points, bands at 2 k-points): 10 s on 16 vCPUs (Intel Xeon).", "r²SCAN+SOC single point with band energies (4 atoms, 49 k-points, with a search for the band edges over many further k-points): 37 s on 16 vCPUs (Intel Xeon).", "r²SCAN+SOC single point with independent-particle optics (4 atoms, 108 k-points, 6,912-point k-mesh for the optics, 68 empty bands): 48 min on 16 vCPUs (Intel Xeon).", "r²SCAN single point with independent-particle optics (4 atoms, 108 k-points, 6,912-point k-mesh for the optics, 34 empty bands): 3.4 min on 16 vCPUs (Intel Xeon).", "r²SCAN single point with independent-particle optics (4 atoms, 108 k-points, 34 empty bands, k·p interpolation between the k-points): 5.7 min on 4 vCPUs (Intel Xeon).", "Together these used 14 vCPU-hours."]}}